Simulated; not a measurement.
{"formula": "NH4FeBr3", "space_group": "P1", "property": "surface energy and band edges", "of": {"face": "(-1 1 1)", "terminations": ["FeBr2, with Br at 0.46 Å and H at 0.85 Å beneath it as cut", "Br, with 2 H at 0.91 Å beneath it as cut"]}, "method": {"name": "r²SCAN+U+rVV10 (U = 2.5 eV on Fe) on a slab", "program": "dft"}, "notes": ["The cut breaks 4.3 Fe–Br (2.65 to 2.68 Å) bonds per nm², besides 2.9 H–Br (2.45 to 2.47 Å) contacts and 1.4 H···Br (2.53 Å) hydrogen bonds, for the two new faces together.", "The slab's two sides differ, so its energy and stress are their means, and any pair of numbers is in the order of the terminations.", "With a U, the d or f electrons at a face may have several states, and no other was sought.", "The slab is bare and stoichiometric. A learned potential (PET-OMat) chose its cut.", "The remaining notes are on the crystal's structure and ground state.", "In our tests on five chlorides and bromides, the gap in r²SCAN with a U was up to 1.5 eV too narrow.", "r²SCAN+U+rVV10 can choose the wrong magnetic order, or give one to a crystal that really has none.", "With a U, an order of the d orbitals can distort a crystal far more than it really does."], "caution": "Some of these results are doubtful; see the notes after them.", "values": {"mean_surface_energy_J_per_m2": null, "ionisation_energy_eV": null, "electron_affinity_eV": null}, "structure": {"cell": {"a": 6.373, "b": 7.269, "c": 7.359, "alpha": 60.9, "beta": 85.46, "gamma": 83.7}, "sites": [["N", "1a", 0, 0, 0], ["N", "1a", 0.4675, 0.6527, 0.7014], ["H", "1a", 0.0056, 0.1304, 0.8542], ["H", "1a", 0.1313, 0.9839, 0.0795], ["H", "1a", 0.3206, 0.6157, 0.7711], ["H", "1a", 0.4704, 0.6623, 0.5568], ["H", "1a", 0.4975, 0.796, 0.6871], ["H", "1a", 0.5767, 0.5361, 0.7935], ["H", "1a", 0.868, 0.0213, 0.0796], ["H", "1a", 0.9936, 0.8648, 0.9881], ["Fe", "1a", 0.2465, 0.326, 0.3556], ["Fe", "1a", 0.7477, 0.3227, 0.3572], ["Br", "1a", 0.0045, 0.5195, 0.0212], ["Br", "1a", 0.0393, 0.0006, 0.4798], ["Br", "1a", 0.4572, 0.6535, 0.226], ["Br", "1a", 0.4917, 0.1315, 0.684], ["Br", "1a", 0.5459, 0.185, 0.1629], ["Br", "1a", 0.9493, 0.4705, 0.5417]], "relaxed_in": "r²SCAN+U+rVV10 (U = 2.5 eV on Fe)", "starting_structure": "a calculated one from the Materials Project", "slab": {"atoms": 180, "thickness_A": 21.1, "surface_cell": {"a": 10.18, "b": 14.52, "gamma": 71.4}}}, "ground_state": {"method": "r²SCAN+U+rVV10", "program": "dft", "energy_above_hull_meV_per_atom": 5, "magnetic_order": "antiferromagnetic"}, "notes_on_the_results": {"notes": ["Those differ slightly, which adds to the error of any difference between the runs, and can by itself fail a check.", "As cut, the slab has an electric field inside, from a polar cut or from charge that passes between its sides, and it wasn't relaxed. Another termination of this face needn't have one. Such a field tilts a slab's levels, and makes its energy depend on its thickness. So its figures are unreliable, and none is given as a value.", "The remaining notes are on the crystal's structure and ground state.", "The crystal's relaxation began in space group P6_3 with 18 atoms in the primitive cell, and didn't keep that symmetry."], "on_the_method": {"known_error": "None applies, since it gives no value."}}, "run_times": {"this_property": ["The learned potential PET-OMat, first guess at the structure, which DFT may not use (36 atoms): 14 s on 4 vCPUs (Intel Xeon).", "The learned potential PET-OMat, screening and relaxations of candidate slabs, 9 runs: from 10 s (at most 96 atoms) to 29 min (at most 200 atoms, 8 faces) on 16 vCPUs (AMD EPYC), summing to 80 min.", "r²SCAN+U+rVV10 single point, with its SCF unconverged, 3 runs (180 atoms, spin-polarised, cell with vacuum): from 45 min (6 k-points) to 2.6 h (24 k-points) on 32 vCPUs (Intel Xeon), summing to 4.6 h.", "r²SCAN+U+rVV10 single point, 2 runs (180 atoms, 6 k-points, spin-polarised, cell with vacuum): 2.4 to 2.9 h each on 32 vCPUs.", "r²SCAN+U+rVV10 single point, 14 runs (spin-polarised): from 25 s (36 atoms, 24 k-points) to 38 min (180 atoms, 6 k-points, cell with vacuum) on 16 vCPUs, summing to 2.5 h.", "r²SCAN+U+rVV10 single point (180 atoms, 24 k-points, spin-polarised, cell with vacuum): 49 min on 32 vCPUs (Intel Xeon).", "r²SCAN+U+rVV10 single point, out of memory, 2 runs (180 atoms, 24 k-points, spin-polarised, cell with vacuum): 20 to 22 s each on 32 vCPUs.", "r²SCAN+U+rVV10 single point with band energies, 2 runs (36 atoms, bands at 1 k-point, spin-polarised): 25 s (12 k-points) and 34 s (18 k-points) on 16 vCPUs (Intel Xeon).", "HSE06 single point with band energies (36 atoms, 12 k-points, bands at 1 k-point, spin-polarised): 1.9 min on 16 vCPUs (Intel Xeon).", "Together these used 403 vCPU-hours.", "These runs were for 10 cuts of its faces together."]}}